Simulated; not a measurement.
{"formula": "TlIn2AcBr6", "space_group": "R3", "property": "refractive index and optical absorption", "method": {"name": "r²SCAN+rVV10 by independent particles, moved to HSE06's gap, without excitons, local fields, phonons or spin–orbit coupling", "program": "dft", "known_error": "In our tests on 54 crystals with direct gaps over 1.2 eV, it missed the refractive index measured below the gap by 3% on average, while Abbe numbers were about a quarter too high, and absorption near the edge was often only half the measured."}, "notes": ["If p, d or f levels of Tl form a band edge, spin–orbit coupling mixes them, which can shrink the spread between polarisations.", "The onsets share the error of HSE06's gap. In our tests on ten halides of Tl or Pb, HSE06 without spin–orbit coupling missed the measured gap by 0.3 eV on average, either way.", "In our tests on five halides of Tl or Pb, HSE06's gap with the coupling was 0.4 to 1.0 eV narrower than the measured one.", "Coordinates of k are in the reciprocal axes of the conventional cell.", "The remaining notes are on the crystal's structure and ground state.", "Without spin–orbit coupling, the gap in r²SCAN+rVV10 of a halide of Tl or Pb is typically about 10% too narrow.", "With spin–orbit coupling a gap in r²SCAN+rVV10 is usually too narrow, so it needn't be nearer the real one than the gap without."], "caution": "Some of these results are doubtful; see the notes after them.", "structure": {"cell": {"a": 8.539, "c": 17.104}, "sites": [["Tl", "3a", 0, 0, 0], ["In", "3a", 0, 0, 0.2595], ["In", "3a", 0, 0, 0.7815], ["Ac", "3a", 0, 0, 0.5321], ["Br", "9b", -0.0045, 0.2572, 0.6546], ["Br", "9b", 0.0322, 0.6233, 0.8042]], "relaxed_in": "r²SCAN+rVV10", "starting_structure": "a calculated one from the Alexandria database"}, "values": {"refractive_index_at_long_wavelengths": 2.12, "electronic_permittivity": 4.48, "refractive_index_at_589_nm": 2.23, "refractive_index_at_589_nm_by_polarisation": {"across c": 2.21, "along c": 2.26}, "birefringence_at_long_wavelengths": 0.019, "birefringence_at_589_nm": 0.048, "abbe_number": 13, "onset_of_direct_absorption_at_1_per_μm_eV": 3.49, "onset_above_band_gap_eV": 0.06, "onset_of_direct_absorption_at_10_per_μm_eV": 3.78, "direct_absorption_at_589_nm_per_μm": 0, "efficiency_of_an_ideal_solar_cell_0.5_μm_thick_by_direct_absorption_percent": 1.3}, "ground_state": {"method": "r²SCAN+rVV10", "program": "dft", "energy_above_hull_meV_per_atom": 104, "magnetic_order": "none"}, "notes_on_the_results": {"notes": ["Every transition is moved up by 0.45 eV, which makes the least direct gap 3.48 eV, as in HSE06. The band gap in HSE06 is 3.44 eV, and without phonons nothing is absorbed between the two.", "The transition across r²SCAN+rVV10's least direct gap, at the zone-boundary point k = (0, 0, 1.5), is allowed: its Kane energy 2|p|²/m is 1.83 eV, as a mean over polarisations (0.00 across c and 5.5 along c).", "Some polarisation reaches 1 per μm at 3.48 eV, and at 3.59 eV all of them do, a spread of 0.11 eV. By axis, it is first reached at 3.59 eV across c and 3.48 eV along c.", "Up to 10 eV, the mean ε₂, smoothed by 0.1 eV, has peaks of 3.8 at 4.0 eV and 6.6 at 5.7 eV.", "Spin–orbit coupling, which is left out, narrows the least direct gap by 0.17 eV, and may move the onsets by as much.", "The remaining notes are on the crystal's structure and ground state.", "The crystal's relaxation moved far from the starting structure."]}, "run_times": {"this_property": ["HSE06 single point with band energies (10 atoms, 3×3×3 k-mesh, bands at 4 k-points): 75 s on 16 vCPUs (Intel Xeon).", "r²SCAN+rVV10 single point with independent-particle optics, 2 runs (10 atoms, 50 k-points): 78 s (1 k-point for the optics, 37 empty bands) and 13 min (74 empty bands, k·p interpolation between the k-points) on 4 vCPUs (Intel Xeon).", "Together these used 75 vCPU-minutes."]}}